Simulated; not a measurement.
{"formula": "GdO2", "space_group": "C2/m", "property": "magnetocrystalline anisotropy and orbital moments", "method": {"name": "r²SCAN with spin–orbit coupling, in the projected form, by second variation, and then self-consistently", "program": "dft", "known_error": "On insulators of Gd and Eu in our tests, the results that passed our checks missed the measured anisotropy by up to 0.4 meV for each such atom. r²SCAN has no unique form for spins that can tilt. On 60 random magnets with small cells, in the DFT code but with older PAW data and coarser k-meshes, the spin–orbit part in its multicollinear form, which we trust less, differed from the projected form's by a median of 21%, and had the other sign for 6."}, "notes": ["A half-filled f shell has next to no orbital moment, so its own anisotropy is small. In our tests on gadolinium and on compounds of it and of europium, the results that passed our checks missed the measured anisotropy by up to 0.4 meV for each such atom in insulators, in r²SCAN, and by up to 1.8 in metals, in PBEsol.", "The anisotropy is for 0 K, and includes the dipolar energy. We haven't tested the orbital moments against measurements.", "The remaining notes are on the crystal's structure and ground state.", "The gap in r²SCAN is typically 20 to 30% too narrow, by our tests.", "r²SCAN can choose the wrong magnetic order, or give one to a crystal that really has none."], "values": {"anisotropy_constant_MJ_per_m3": 0.3, "anisotropy_energy_meV_per_magnetic_atom": 0.075, "easy_axis": "[1 0 0.02]", "hard_axis": "[0.11 0 1]", "direction_is_clear_of_the_known_error": false, "orbital_moments_μB": {"spins along [1 0 0.02]": {"Gd": 0.015}, "spins along b": {"Gd": 0.016}}}, "structure": {"cell": {"a": 6.587, "b": 3.901, "c": 6.342, "beta": 97.87}, "sites": [["Gd", "4i", 0.1968, 0, 0.2301], ["O", "4i", 0.1508, 0, 0.8576], ["O", "4i", 0.4182, 0, 0.5698]], "relaxed_in": "r²SCAN", "starting_structure": "a guess, made by putting other elements into another crystal's structure, and relaxing or resizing it with learned potentials"}, "ground_state": {"method": "r²SCAN", "program": "dft", "energy_above_hull_meV_per_atom": 0, "magnetic_order": "antiferromagnetic"}, "notes_on_the_results": {"notes": ["In the calculated order, spins are opposed in all of the Gd–Gd pairs at 3.63 Å and in all at 3.66 Å. The real crystal's pattern can be another.", "Spin–orbit coupling is added to the collinear state by second variation, and then self-consistently. In r²SCAN the spin moments within atomic spheres are Gd ±6.85 μB. Without spin–orbit coupling, and on a rough k-mesh, the gap is about 4.0 eV. With the coupling, the narrowest in the self-consistent runs is 3.89 eV.", "The easiest direction comes out as [1 0 0.02]. Spins along b cost 0.075 meV per magnetic atom more, and along [0.11 0 1], the hardest, 0.491. The barrier between the first two is K = 0.297 MJ/m³, to within about 0.004 from the k-points and their smearing. K is less than semilocal functionals can miss by for half-filled f shells, so which direction is easier isn't settled.", "In meV per magnetic atom, the energy along b less that along [1 0 0.02] is made of +0.061 from spin–orbit coupling in second variation, +0.002 from making it self-consistent and +0.012 from the dipolar fields between the atoms (without a sample's shape). Half the change in each element's spin–orbit energy is Gd +0.054, O +0.006. That splits what two elements cause together equally between them, and would add up to the first part if second order were exact.", "Orbital moments are means over a site's atoms, projected on orthogonalised (Löwdin) atomic orbitals, in second variation, and positive where parallel to the atom's spin.", "The dipolar part is summed over the spin density of the run without spin–orbit coupling. It leaves out each atom's field on itself, taking an atom to be all the points that lie nearest to it.", "In its projected form, r²SCAN sees the spin density only along the direction that is being tested, so a tilt of the spins away from that direction has no exchange field.", "The finest k-mesh has 864 points, with a smearing of 0.05 eV. The directions are compared by their free energies at that smearing. The PAW data and the cutoff, of 594 eV, are the defaults of the DFT code."]}, "run_times": {"this_property": ["r²SCAN single point (6 atoms, 108 k-points, spin-polarised): 7 s on 8 vCPUs (Intel Xeon).", "NumPy and SciPy, dipolar sum over the spin density: 2 s on 8 vCPUs (Intel Xeon).", "r²SCAN single point with force-theorem magnetic anisotropy, continued from the converged state (6 atoms, 108 k-points, 864-point k-mesh for the non-self-consistent bands, spin-polarised): 53 s on 8 vCPUs (Intel Xeon).", "r²SCAN+SOC single point, 4 runs (6 atoms, 864 k-points, non-collinear): 2.1 to 2.5 min each on 8 vCPUs (Intel Xeon), summing to 9.3 min.", "Together these used 82 vCPU-minutes."]}}